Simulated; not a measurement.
{"formula": "Y6ZnGe2S14", "space_group": "P3", "property": "surface energy and band edges", "of": {"face": "(2 0 -2 1)", "terminations": ["S, with S at 0.11 Å and 2 S at 0.27 Å beneath it as cut", "S, with S at 0.43 Å and 2 S at 0.63 Å beneath it as cut"]}, "method": {"name": "r²SCAN on a slab", "program": "dft"}, "notes": ["The cut parts a slightly buckled plane of atoms, and a face that ends in the whole plane can have very different values.", "The cut breaks 12.7 Y–S (2.70 to 3.43 Å), 0.7 Ge–S (2.22 Å) and 0.7 Zn–S (2.65 Å) bonds per nm², besides 1.4 Y–S (3.50 Å) contacts, for the two new faces together.", "The slab's two sides differ, so its energy and stress are their means, and any pair of numbers is in the order of the terminations.", "The slab is bare and stoichiometric. A learned potential (PET-OMat) chose its cut.", "The remaining notes are on the crystal's structure and ground state.", "The gap in r²SCAN is typically 20 to 30% too narrow, by our tests."], "caution": "Some of these results are doubtful; see the notes after them.", "values": {"mean_surface_energy_J_per_m2": null, "ionisation_energy_eV": null, "electron_affinity_eV": null}, "structure": {"cell": {"a": 9.746, "c": 5.917}, "sites": [["Y", "3d", 0.1428, 0.3592, 0], ["Y", "3d", 0.3591, 0.2178, 0.5086], ["Zn", "1a", 0, 0, 0.2921], ["Ge", "1b", "1/3", "2/3", 0.4222], ["Ge", "1c", "2/3", "1/3", 0.9335], ["S", "1b", "1/3", "2/3", 0.7943], ["S", "1c", "2/3", "1/3", 0.3043], ["S", "3d", 0.1015, 0.251, 0.5592], ["S", "3d", 0.0963, 0.5727, 0.2647], ["S", "3d", 0.2483, 0.1457, 0.0785], ["S", "3d", 0.5227, 0.0965, 0.7744]], "relaxed_in": "r²SCAN", "starting_structure": "a calculated one from the Materials Project", "slab": {"atoms": 115, "thickness_A": 17.2, "surface_cell": {"a": 9.75, "b": 15.33, "gamma": 71.5}}}, "ground_state": {"method": "r²SCAN", "program": "dft", "energy_above_hull_meV_per_atom": 11, "magnetic_order": "none"}, "notes_on_the_results": {"notes": ["As cut, the slab has an electric field inside, from a polar cut or from charge that passes between its sides, and it wasn't relaxed. Another termination of this face needn't have one. Such a field tilts a slab's levels, and makes its energy depend on its thickness. So its figures are unreliable, and none is given as a value."], "on_the_method": {"known_error": "None applies, since it gives no value."}}, "run_times": {"this_property": ["The learned potential PET-OMat, first guess at the structure, which DFT may not use (23 atoms): 9 s on 4 vCPUs (Intel Xeon).", "The learned potential PET-OMat, screening and relaxations of candidate slabs, 5 runs (at most 128 atoms): from 72 s (1 face) to 6.0 min (13 faces) on 16 vCPUs (AMD EPYC), summing to 13 min.", "r²SCAN single point, 30 runs: from 7 s (46 atoms, 18 k-points) to 14 min (138 atoms, 30 k-points, cell with vacuum) on 16 vCPUs (AMD EPYC), summing to 77 min.", "r²SCAN single point, 5 runs (23 atoms): from 18 s (36 k-points) to 38 s (42 k-points) on 4 vCPUs, summing to 2.2 min.", "r²SCAN relaxation in a fixed cell, 4 runs (cell with vacuum): from 33 s (46 atoms, 6 k-points, 7 steps) to 2.7 min (138 atoms, 4 k-points, 7 steps) on 16 vCPUs (AMD EPYC), summing to 5.5 min.", "r²SCAN single point with band energies, 2 runs (cell with vacuum): 1.9 min (69 atoms, 12 k-points, bands at 22 k-points) and 4.8 min (138 atoms, 6 k-points, bands at 14 k-points) on 16 vCPUs (AMD EPYC).", "r²SCAN single point with band energies, 2 runs (23 atoms, bands at 1 k-point): 12 s (18 k-points) and 13 s (24 k-points) on 4 vCPUs (AMD EPYC).", "HSE06 single point with band energies (23 atoms, 24 k-points, bands at 3 k-points): 77 s on 16 vCPUs (AMD EPYC).", "HSE06 single point, 2 runs (cell with vacuum): 1.7 min (46 atoms, 6 k-points) and 4.0 min (92 atoms, 4 k-points) on 16 vCPUs (AMD EPYC).", "Together these used 30 vCPU-hours.", "These runs were for 9 cuts of its faces together."]}}